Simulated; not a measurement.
{"formula": "BaLaRh2N2", "space_group": "P-4m2", "property": "electric field gradients and quadrupole couplings", "method": {"name": "r²SCAN", "program": "dft", "known_error": "In our tests on 74 crystals, 83 quadrupole couplings of various elements lay typically 10% from the measured ones, and within 25% four times in five, though small ones can be far off."}, "notes": ["The gradients are for atoms at rest. Vzz is the tensor's principal value of largest size. A coupling is the size of eQVzz/h, for the isotope's tabulated quadrupole moment Q (Stone, IAEA, INDC(NDS)-0833, 2021)."], "caution": "Some of these results are doubtful; see the notes after them.", "structure": {"cell": {"a": 3.822, "c": 7.938}, "sites": [["Ba", "1a", 0, 0, 0], ["La", "1d", 0, 0, 0.5], ["Rh", "2f", 0.5, 0.5, 0.277], ["N", "2g", 0, 0.5, 0.2744]], "relaxed_in": "r²SCAN", "starting_structure": "a calculated one from the Open Quantum Materials Database"}, "values": {"sites": {"Ba": {"Vzz_1e21_V_per_m2": -13.1, "asymmetry": 0.0, "isotope": "137Ba", "quadrupole_coupling_size_MHz": 74.5, "highest_NQR_line_MHz": 37.2}, "La": {"Vzz_1e21_V_per_m2": -5.12, "asymmetry": 0.0, "isotope": "139La", "quadrupole_coupling_size_MHz": 25.5, "highest_NQR_line_MHz": 5.47}, "Rh": {"Vzz_1e21_V_per_m2": -14.2, "asymmetry": 0.0}, "N": {"Vzz_1e21_V_per_m2": -3.08, "asymmetry": 0.22, "Vzz_axis": "at right angles to c (towards a neighbouring Rh)", "isotope": "14N", "quadrupole_coupling_size_MHz": 1.52, "highest_NQR_line_MHz": 1.23}}}, "ground_state": {"method": "r²SCAN", "program": "dft", "energy_above_hull_meV_per_atom": 0, "magnetic_order": "none"}, "notes_on_the_results": {"notes": ["At N, a coarser mesh of k-points changes the gradient by 7%.", "By Löwdin's projections, N's p orbital along the axis of Vzz holds 1.43 electrons, and the two across it 1.32 each on average. These counts move charge from anions to cations, so they compare only between sites with like neighbours, and to about 0.03 electron. In our tests an imbalance of under 0.2 electron followed the gradient poorly.", "At Ba, La and Rh, a coarser mesh of k-points may change the gradient by up to a quarter, or by 0.04 × 10²¹ V/m² where it is small."]}, "run_times": {"this_property": ["r²SCAN single point with electric field gradients (6 atoms, 3,388 k-points): 17 s on 16 vCPUs (AMD EPYC).", "r²SCAN single point with electric field gradients (6 atoms, 1,568 k-points): 37 s on 4 vCPUs (AMD EPYC).", "r²SCAN single point (6 atoms, 810 k-points): 22 s on 4 vCPUs (AMD EPYC).", "Together these used 8.5 vCPU-minutes."]}}